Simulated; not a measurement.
{"formula": "Ag2CuGaSe4", "space_group": "I-4", "property": "band gap", "method": {"name": "HSE06, without phonons or spin–orbit coupling", "program": "dft", "known_error": "In our tests HSE06 closed several narrow gaps, of up to 0.3 eV, and an optical one of 0.75 eV. A zero can also be false where the real crystal has a lower symmetry."}, "notes": ["The calculation keeps the crystal's symmetry, so it could miss a gap that needs orbitals or charges to order, or atoms to pair."], "structure": {"cell": {"a": 5.852, "c": 11.119}, "sites": [["Ag", "2a", 0, 0, 0], ["Ag", "2c", 0, 0.5, 0.25], ["Cu", "2b", 0, 0, 0.5], ["Ga", "2d", 0, 0.5, 0.75], ["Se", "8g", 0.22, 0.2468, 0.6234]], "relaxed_in": "r²SCAN", "starting_structure": "a calculated one from the Alexandria database"}, "values": {"band_gap_eV": 0.0}, "ground_state": {"method": "r²SCAN", "program": "dft", "energy_above_hull_meV_per_atom": 57, "band_gap_eV": 0.0, "magnetic_order": "none"}, "run_times": {"this_property": ["HSE06 single point with band energies (8 atoms, 75 k-points, bands at 8 k-points): 32 s on 16 vCPUs (AMD EPYC).", "HSE06 single point (8 atoms, 75 k-points): 22 s on 16 vCPUs (AMD EPYC).", "Together these used 14 vCPU-minutes."]}}